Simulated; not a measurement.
{"formula": "CsCdInF6", "space_group": "Imma", "property": "Bader charges", "method": {"name": "r²SCAN, with Bader's analysis of the density", "program": "our DFT code", "known_error": "In our tests on over 100 crystals, our DFT code's and VASP's mean charges of an element differed by 0.01 e in the median, and by about 0.3 e at most, in perchlorates, where our DFT code's match a calculation with all the electrons."}, "notes": ["A Bader charge is not an oxidation state: in a salt it's usually smaller, and in an alloy it also counts how the atoms share the space.", "Our own script averages the atoms' charges, and gives any maximum of the density on a bond between two like atoms of a non-metal or metalloid to those atoms.", "The remaining notes are on the crystal's structure and ground state.", "The gap of a halide in r²SCAN is typically 25 to 35% too narrow, by our tests."], "structure": {"cell": {"a": 7.764, "b": 8.011, "c": 11.173}, "sites": [["Cs", "4e", 0, 0.25, 0.6111], ["Cd", "4c", 0.25, 0.25, 0.25], ["In", "4a", 0, 0, 0], ["F", "4e", 0, 0.25, 0.3376], ["F", "4e", 0, 0.25, 0.9447], ["F", "16j", 0.1917, 0.0391, 0.1241]], "relaxed_in": "r²SCAN", "starting_structure": "a calculated one from the Alexandria database"}, "values": {"mean_charges_e": {"Cs": 0.95, "Cd": 1.51, "In": 2.2, "F": -0.78}, "mean_basin_volumes_Å3": {"Cs": 42.7, "Cd": 14.5, "In": 11.1, "F": 17.2}}, "ground_state": {"method": "r²SCAN", "program": "our DFT code", "energy_above_hull_meV_per_atom": 26, "magnetic_order": "none"}, "run_times": {"this_property": ["Our DFT code, r²SCAN single point with Bader charges (18 atoms, 5×5×5 k-mesh): 61 s on 4 vCPUs (Intel Xeon)."]}}